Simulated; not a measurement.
{"formula": "ZrSnS3", "space_group": "Pnma", "property": "vacancy", "of": {"defect": "Sn vacancy", "charge": 0}, "method": {"name": "r²SCAN+rVV10 supercell, relaxed in a fixed cell", "program": "dft", "known_error": "In 25 pure metals the vacancy's energy was 0.3 eV from the measured one on average and up to 1.1 eV off, and five vacancies other than O's in compounds with a gap were 0.2 to 1.1 eV too low; no alloy or metallic compound was checked, and of magnetic compounds only two oxides, whose O vacancies were 0.3 and 0.9 eV too high."}, "notes": ["It is in a supercell of 60 atoms that repeats every 10.0 Å.", "In the compound the chemical potential of Sn is at most its element's, and wherever it is lower, the vacancy costs less by as much.", "Only the neutral defect was calculated, though in a crystal with a gap a charged one may cost less.", "The values leave out spin–orbit coupling.", "The remaining notes are on the crystal's structure and ground state.", "The gap in r²SCAN+rVV10 is typically 20 to 30% too narrow, by our tests."], "caution": "Some of these results are doubtful; see the notes after them.", "values": {"formation_energy_with_its_atom_put_in_its_element_eV": 2.57, "element_as": "grey Sn (space group Fd-3m)", "change_of_net_moment_muB": 0.0}, "structure": {"cell": {"a": 9.303, "b": 3.728, "c": 13.83}, "sites": [["Zr", "4c", 0.1622, 0.25, 0.0484], ["Sn", "4c", 0.0445, 0.25, 0.6715], ["S", "4c", 0.0113, 0.25, 0.8921], ["S", "4c", 0.1702, 0.25, 0.4928], ["S", "4c", 0.2719, 0.25, 0.2167]], "relaxed_in": "r²SCAN+rVV10", "starting_structure": "a measured one from the Crystallography Open Database"}, "ground_state": {"method": "r²SCAN+rVV10", "program": "dft", "energy_above_hull_meV_per_atom": 0, "magnetic_order": "none"}, "notes_on_the_results": {"notes": ["With no atom moved, it would take 3.34 eV in a run without spin, and perhaps far less with spin. In the unrelaxed cell, electrons or holes crowd the bands, for which our own rough estimate has taken 0.20 eV off. Without such corrections, relaxing gains 0.97 eV.", "Relaxing moves the nearest atoms: 4 S by between 0.97 Å inwards and 0.27 Å outwards. The distances that shorten by 0.4 Å or more, to under 3.6 Å, are 1 S–S from 3.65 to 2.10 Å and 1 S–Sn from 3.55 to 3.08 Å.", "The crystal's gap in r²SCAN+rVV10 is 1.13 eV, and the vacancy leaves no level deep in it, and no free electrons or holes.", "A learned potential (PET-OMat) gave DFT its first guess. It also pushed the atoms around this vacancy to look for other minima, and the lowest that it reached in that way led DFT to the form that counts. Such a search can miss a still lower one. Three further starting structures for DFT had a new bond between two of the vacancy's anions. Those gave no clearly lower form. Also relaxed: the same site from its first guess, 0.37 eV higher (its largest move is Sn's 0.28 Å); the same site from a starting structure with bonded anions, 0.52 eV higher (its largest move is S's 1.07 Å and its shortest new contact is S–S at 2.08 Å); the same site from a starting structure with bonded anions, 1.25 eV higher (its largest move is S's 1.53 Å and its shortest new contact is S–S at 2.09 Å)."]}, "run_times": {"this_property": ["The learned potential PET-OMat, relaxations of a supercell with a vacancy (59 atoms, 1 defect position): 50 s on 16 vCPUs (AMD EPYC).", "r²SCAN+rVV10 relaxation in a fixed cell, 6 runs (4 k-points): from 28 s (60 atoms, 6 steps) to 56 s (59 atoms, 14 steps) on 16 vCPUs (AMD EPYC), summing to 4.0 min.", "r²SCAN+rVV10 single point, 12 runs (59 atoms): from 15 s (4 k-points) to 49 s (4 k-points, spin-polarised) on 16 vCPUs (AMD EPYC), summing to 6.0 min.", "r²SCAN+rVV10 single point, 2 runs (20 atoms): 6 s (12 k-points) and 11 s (36 k-points) on 4 vCPUs (AMD EPYC).", "Together these used 2.9 vCPU-hours.", "Its runs, timed or not, include those on the perfect crystal, but not any shared ones behind its element's energy."]}}